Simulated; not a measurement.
{"formula": "YSc12Al3", "space_group": "P4/mmm", "property": "relaxed structure and formation energy", "method": {"name": "r²SCAN", "program": "dft", "known_error": "On alloys and other crystals with few anions or none in our tests, it missed measured formation enthalpies by 0.05 eV per atom and volumes by 1.5% on average. Its competing phases and elements may have used any of our builds. Put on one zero, their energies agreed within 0.13 meV per atom in nine of ten, but about one magnetic run in fifty ended in another state."}, "notes": ["A learned potential took the relaxation's first steps, and DFT finished it. No distortion of lower symmetry was looked for, except any that an order of spins or orbitals brings, so the crystal may be unstable against one.", "The hull is built from a list of measured and predicted phases of these elements, in the same method. Most of those were relaxed by a learned potential and then loosely by DFT, which in a few left the potential's cell as it was.", "In our tests the cohesive energies of 22 transition metals missed by 0.4 eV per atom on average, and a compound carries its elements' errors in proportion.", "The states at the Fermi level are averaged over about 0.1 eV.", "A label such as Sc1 counts that element's sites, in the structure's order.", "The formation energy is relative to hcp Y (ferromagnetic in r²SCAN, unlike the real metal; the moments lower that metal by about 40 meV per Y atom), hcp Sc (ferromagnetic in r²SCAN, unlike the real metal; the moments lower that metal by about 40 meV per Sc atom) and fcc Al.", "Our list of phases has no other structure of this formula, so none was compared.", "r²SCAN can give a metal moments that are too large, or that the real one lacks, and can choose the wrong order."], "caution": "Some of these results are doubtful; see the notes after them.", "values": {"formation_energy_eV_per_atom": -0.151, "energy_above_hull_meV_per_atom": 70, "cohesive_energy_eV_per_atom": 4.1, "band_gap_eV": 0.0, "states_at_fermi_level_per_eV_per_atom": 0.89, "unenhanced_sommerfeld_coefficient_mJ_per_K2_per_mol_of_atoms": 2.1, "density_g_per_cm3": 3.18, "volume_Å3_per_atom": 23.17, "magnetic_order": "ferrimagnetic", "kind_of_order_is_decided_in_this_method": false, "net_moment_μB_per_formula_unit": 3.12, "dimensions_of_bonding": 3, "is_polar": false, "nearest_neighbours_Å": {"Sc–Al": 3.13, "Sc–Sc": 3.13, "Y–Sc": 3.18}, "neighbours": {"Y": "12 Sc (4 at 3.18 and 8 at 3.42 Å) [cuboctahedron]", "Sc1": "4 Y at 3.18 Å and 8 Sc at 3.42 Å [cuboctahedron]", "Sc2, Sc3 and Sc5": "8 Sc at 3.13 to 3.18 Å and 4 Al at 3.14 to 3.18 Å [cuboctahedron]", "Sc4": "2 Al at 3.13 Å, 8 Sc (2 at 3.16, 4 at 3.18 and 2 at 3.42 Å) and 2 Y at 3.42 Å [cuboctahedron]", "Al1 and Al2": "12 Sc at 3.13 to 3.18 Å [cuboctahedron]"}, "lowest_mixture_of_other_formulas": [{"formula": "Sc3Al", "space_group": "P6_3/mmc", "share_of_atoms": 0.75, "formation_energy_eV_per_atom": -0.295, "structure_is_from": "the Materials Project"}, {"formula": "Sc", "share_of_atoms": 0.188}, {"formula": "Y", "share_of_atoms": 0.062}], "energy_above_that_mixture_meV_per_atom": 70}, "structure": {"cell": {"a": 4.491, "c": 18.379}, "sites": [["Y", "1a", 0, 0, 0], ["Sc", "1c", 0.5, 0.5, 0], ["Sc", "1d", 0.5, 0.5, 0.5], ["Sc", "2h", 0.5, 0.5, 0.2619], ["Sc", "4i", 0, 0.5, 0.1407], ["Sc", "4i", 0, 0.5, 0.3804], ["Al", "1b", 0, 0, 0.5], ["Al", "2g", 0, 0, 0.2595]], "relaxed_in": "r²SCAN", "before_relaxation": {"source": "a calculated one from the Alexandria database", "space_group": "P4/mmm", "cell": {"a": 4.463, "c": 18.266}, "sites": [["Y", "1a", 0, 0, 0], ["Sc", "1c", 0.5, 0.5, 0], ["Sc", "1d", 0.5, 0.5, 0.5], ["Sc", "2h", 0.5, 0.5, 0.2608], ["Sc", "4i", 0, 0.5, 0.1384], ["Sc", "4i", 0, 0.5, 0.3799], ["Al", "1b", 0, 0, 0.5], ["Al", "2g", 0, 0, 0.2591]]}}, "notes_on_the_results": {"notes": ["The magnetic order is undecided, since the lowest states are too close to rank with confidence."]}, "run_times": {"relaxation_and_ground_state": ["The learned potential PET-MAD, first guess at the structure, which DFT may not use (16 atoms): 9 s on 4 vCPUs (AMD EPYC).", "r²SCAN single point, 25 runs (16 atoms): from 12 s (98 k-points, light settings) to 1.7 min (98 k-points, spin-polarised, light settings) on 4 vCPUs (AMD EPYC), summing to 23 min.", "r²SCAN single point, 62 runs (spin-polarised): from 12 s (16 atoms, 128 k-points, light settings) to 67 s (32 atoms, 128 k-points) on 16 vCPUs (AMD EPYC), summing to 35 min.", "r²SCAN relaxation (16 atoms, 98 k-points, spin-polarised, 4 steps): 26 s on 16 vCPUs (AMD EPYC).", "r²SCAN single point, 2 runs (32 atoms, 49 k-points, spin-polarised, light settings): 7.0 to 15 min each on 16 vCPUs (AMD EPYC).", "r²SCAN single point with band energies (16 atoms, 256 k-points, bands at 77 k-points, spin-polarised): 38 s on 16 vCPUs (AMD EPYC).", "Together these used 17 vCPU-hours."]}}